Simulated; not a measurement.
{"formula": "AgZn3GaS5", "space_group": "P1", "property": "point defect", "of": {"defect": "Ag vacancy", "site": ["Ag", "1a", 0.4981, 0.1329, 0.4015]}, "method": {"name": "DD-RSH-CAM supercell at one k-point, with the atoms held where r²SCAN left them after a search in PBEsol, and corrected for its size", "program": "VASP 6.6.1, with our DFT code for the band gap and the permittivities, and pydefect 0.10.1 for the correction"}, "notes": ["Charges from +1 to −1 were calculated, in a supercell of 80 atoms whose images lie 12.0 Å apart. There, at one mean-value k-point, away from Γ, VASP relaxed nine defect structures with PBEsol, and then, with r²SCAN, the best at each charge that the defect held. A relaxation stops, often at its first step in the second functional, once it is predicted to gain under 4 meV more in the first or 8 meV in the second, and that gain is counted. One that runs out of steps may have up to 50 meV left. The size correction (after Kumagai and Oba) uses a static permittivity of 8.5 to 8.9 by axis. Of two sites it is on the one that is lowest at a charge of −1, by 0.11 eV in PBEsol. Its other charges were started only there, and on another site its levels may differ.", "Only the nearest neighbours are listed, so longer bonds may be left out.", "The remaining notes are on the crystal's structure and ground state.", "r²SCAN puts Cu's and Ag's filled d levels too high, so such a compound's gap is typically 0.6 to 1.1 eV too narrow, and can close."], "caution": "Some of these results are doubtful; see the notes after them.", "values": {"host_band_gap_eV": 3.51, "stable_charges": [1, 0, -1], "further_charges_may_be_stable": true, "transition_levels": [{"charges": "+1/0", "above_valence_band_eV": 0.19, "below_conduction_band_eV": 3.31}, {"charges": "0/-1", "above_valence_band_eV": 0.34, "below_conduction_band_eV": 3.17}]}, "structure": {"cell": {"a": 6.339, "b": 6.667, "c": 10.193, "alpha": 70.97, "beta": 90, "gamma": 89.96}, "sites": [["Ag", "1a", 0, 0, 0], ["Ag", "1a", 0.4981, 0.1329, 0.4015], ["Zn", "1a", 0.0056, 0.7866, 0.407], ["Zn", "1a", 0.0064, 0.4077, 0.1982], ["Zn", "1a", 0.497, 0.3434, 0.9973], ["Zn", "1a", 0.5087, 0.9243, 0.8072], ["Zn", "1a", 0.512, 0.5241, 0.6027], ["Zn", "1a", 1.0029, 0.596, 0.8029], ["Ga", "1a", 0.0052, 0.1915, 0.6002], ["Ga", "1a", 0.5057, 0.7268, 0.2027], ["S", "1a", 0.1007, 0.1283, 0.4016], ["S", "1a", 0.1356, 0.5154, 0.6051], ["S", "1a", 0.1349, 0.3567, 1.0011], ["S", "1a", 0.1393, 0.9303, 0.784], ["S", "1a", 0.1457, 0.7206, 0.2161], ["S", "1a", 0.6025, 0.9985, 0.0085], ["S", "1a", 0.6338, 0.6, 0.7976], ["S", "1a", 0.6369, 0.7737, 0.4], ["S", "1a", 0.6377, 0.4181, 0.1877], ["S", "1a", 0.6456, 0.1926, 0.6179]], "relaxed_in": "r²SCAN", "starting_structure": "a calculated one from the Materials Project"}, "ground_state": {"method": "r²SCAN", "program": "our DFT code", "energy_above_hull_meV_per_atom": 13, "magnetic_order": "none"}, "notes_on_the_results": {"notes": ["VASP then ran DD-RSH-CAM on three of the defect's structures and on the perfect cell, with the atoms held. Those are the states that were stable in r²SCAN or might become so, and the hybrid hasn't tested any other charge. The valence-band top is the perfect cell's highest level, moved by r²SCAN's step from its k-point to the true top, and the gap of 3.5 eV is DD-RSH-CAM's by our DFT code. DD-RSH-CAM's share of exact exchange falls from 100% at short range to 18% at long range, which is the inverse of the crystal's electronic permittivity, and is half way between at 0.4 Å.", "As the Fermi level rises through the gap, the defect's charge goes from +1 to 0, then −1. (+1/0) lies 0.19 eV above the valence-band top and 3.31 eV below the conduction-band bottom. (0/−1) lies 0.34 eV above the valence-band top and 3.17 eV below the conduction-band bottom.", "Counting from the valence-band top, the study from r²SCAN's energies, in HSE06's gap of 2.9 eV, has (0/−1) at 0.32 eV. That puts (0/−1) 2.53 eV below HSE06's conduction-band bottom. That study's energy at a charge of 0 isn't plain r²SCAN's, whose self-interaction tends to spread a carrier. The trapped hole's energy is taken from its orbital, as calculated in the same structure without that carrier.", "At a charge of −1, its 4 nearest S (at first 2.52 to 2.56 Å away) move about 0.1 Å inwards. At a charge of 0, with one unpaired electron and 63% of the atoms' spin on one S and one Ag, its 4 nearest S (at first 2.52 to 2.56 Å away) move by up to 0.6 Å outwards and 0.2 Å inwards. At a charge of +1, one S atom nearby moves 1.1 Å, and then has 1 S at 2.12 Å and 2 Zn at 2.39 to 2.42 Å, while one other S atom moves 0.9 Å towards the site.", "With self-interaction taken out, the study in r²SCAN traps a hole 0.32 eV from the valence-band top, at a charge of 0. Methods can differ by half an eV or more on such a carrier, even on one structure.", "No starting structure put a second hole into the first one's distortion, so a state with two may lie lower than any here, which would deepen its level or add one.", "The charge 0 is stable by only 0.08 eV, which is within this method's error, so it may not be stable at all."], "on_the_method": {"known_error": "This sort of defect wasn't checked systematically, but donors' levels deeper than 0.1 eV were 0.4 eV from measured ones on average, and anion vacancies' 0.2 eV."}}, "run_times": {"this_property": ["Our DFT code, r²SCAN DFPT permittivity and Born charges with their ground state (20 atoms, 36 k-points, further k-points of its own for the field's response): 2.6 min on 16 vCPUs (AMD EPYC).", "Our DFT code, RPA@r²SCAN dielectric matrix at one q-point with its ground state (20 atoms, 2 k-points, 1,699 empty bands, 150 eV screening cutoff): 66 s on 16 vCPUs (AMD EPYC).", "Our DFT code, DD-RSH-CAM single point (20 atoms, 24 k-points): 6.9 min on 16 vCPUs (AMD EPYC).", "Our DFT code, r²SCAN single point (20 atoms, 24 k-points): 15 s on 4 vCPUs (AMD EPYC 9R45).", "Our DFT code, HSE06 single point (20 atoms, 24 k-points): 3.4 min on 16 vCPUs (AMD EPYC).", "Our DFT code, r²SCAN single point with band energies (20 atoms, 75 k-points, bands at 4 k-points): 51 s on 4 vCPUs (AMD EPYC 9R45).", "Our DFT code, r²SCAN DFPT Γ-point phonons, permittivity and Born charges with their ground state (20 atoms, 36 k-points, further k-points of its own for the field's response): 3.8 min on 16 vCPUs (AMD EPYC).", "pydefect, finite-size charge corrections, 17 runs: 2 to 4 s each on 4 vCPUs, summing to 43 s.", "Its runs, timed or not, include those on the perfect crystal, and the semilocal search for the defect's structures."]}}